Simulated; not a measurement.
{"formula": "TaW2Mo", "space_group": "Imm2", "property": "orbital make-up of the electronic states", "method": {"name": "r²SCAN, with Löwdin's projections of the states", "program": "our DFT code", "known_error": "In our tests on 61 crystals, our DFT code and VASP agreed within 0.05 eV on a centre and 1 point on a share nine times in ten, but another choice of orbitals often changes a share by 10 to 60% of itself, and typically moves a centre by 0.1 eV, or by 0.3 for an early metal's d and 0.7 for a metal's p."}, "notes": ["Our DFT code projects the states on free atoms' orbitals, made orthogonal by Löwdin's method, and our own script averages over energy, so counts and shares are approximate.", "A shell's centre is the mean energy of the middle 80% of its filled states, over all its element's atoms, and its marks are the means around their 10% and 90% points. Its count includes its share of the bonds, so a formally empty shell has one too.", "Energies are from the Fermi level, and states are counted down to −17 eV. A shell may have gaps between its marks, so its centre is a mean and needn't be a level. Weight in a distant band can pull a mark far out, and the centre too.", "Densities of states are of both spins, and are converged to about 5%, except beside narrow peaks and in dips. Those at the Fermi level are averaged over about 0.1 eV, so beside a steep edge they take in its tail.", "The rest of the states lies in shells that aren't named, such as most elements' outer s, or in no orbital, as between the atoms. Most metals' empty p shells aren't projected on, so their neighbours' counts and shares take in part of that weight.", "These states are calculated without spin–orbit coupling, which would split Ta 5d and W 5d."], "values": {"filled_shells": {"Ta 5d": {"electrons_per_atom": 4.0, "centre_eV": -2.51, "lower_mark_eV": -4.7, "upper_mark_eV": -0.8}, "W 5d": {"electrons_per_atom": 4.9, "centre_eV": -2.63, "lower_mark_eV": -4.7, "upper_mark_eV": -0.9}, "Mo 4d": {"electrons_per_atom": 5.2, "centre_eV": -2.62, "lower_mark_eV": -4.7, "upper_mark_eV": -0.9}}, "states_at_the_fermi_level_per_eV_per_atom": 0.37, "mean_states_per_eV_per_atom_in_ranges_from_the_fermi_level": {"−1.5 to 0 eV": 0.91, "−0.3 to 0 eV": 0.4, "0 to 0.3 eV": 0.36, "0 to 1.5 eV": 0.51}, "shares_at_the_fermi_level_percent": {"W 5d": 37, "Mo 4d": 21, "Ta 5d": 19, "the rest": 23}, "states_at_the_fermi_level_per_eV_per_atom_of_its_element": {"Ta 5d": 0.28, "W 5d": 0.27, "Mo 4d": 0.31}}, "structure": {"cell": {"a": 3.192, "b": 4.52, "c": 9.018}, "sites": [["Ta", "2a", 0, 0, 0], ["W", "2a", 0, 0, 0.4984], ["W", "2b", 0, 0.5, 0.2453], ["Mo", "2b", 0, 0.5, 0.752]], "relaxed_in": "r²SCAN", "starting_structure": "a calculated one from the Alexandria database"}, "ground_state": {"method": "r²SCAN", "program": "our DFT code", "energy_above_hull_meV_per_atom": 26, "magnetic_order": "none"}, "notes_on_the_results": {"notes": ["Within 1.5 eV of the Fermi level the density of states, per eV and atom and averaged over about 0.1 eV, is highest (1.67) at −1.45 eV. Within 1.5 eV of the Fermi level it is lowest (0.34) at +0.05 eV.", "The remaining notes are on the crystal's structure and ground state.", "Another structure of this formula, one from Alexandria in space group Immm, lies 21 meV per atom below the crystal."]}, "run_times": {"this_property": ["Our DFT code, r²SCAN single point with density of states (4 atoms, 12×12×12 k-mesh, 22×22×22 k-mesh for the density of states): 62 s on 16 vCPUs (Intel Xeon)."]}}